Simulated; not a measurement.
{"material": "amorphous Hf₀.₆Ta₀.₄O₁.₆N₀.₄ on 4H-SiC", "family": "amorphous insulators on GaN and silicon carbide", "design": {"channel": "4H-SiC", "host": "Hf", "guest": "Ta", "share": 0.4, "nitrogen": 0.2}, "what": "one periodic stack of amorphous Hf₀.₆Ta₀.₄O₁.₆N₀.₄ and 4H-SiC(0001), with two interfaces", "formula": "Hf19Ta13C120H24N15O60Si120", "method": "Quenched from the melt with the learned potential PET-MAD, and partly relaxed in r²SCAN with the channel's inner planes held. The barriers use this stack's line-up, HSE06 edges for the channel, and dielectric-dependent PBE0 edges for the vibrating glass. The channel is two mirrored halves, whose backs are capped with hydrogen and face each other across a gap.", "check_against_measurements": {"summary": "Barriers for holes were compared with 18 photoemission values from three groups, mostly of simple oxides on GaN. A change of insulator within one group's values was 0.63 eV off, against 1.03 eV for predicting no change, but among the metal oxides alone it was hardly better than predicting no change. Barriers for electrons failed the same check (1.6 eV off, no better than no change), and oxynitrides, the interface's own dipole and the other properties are unchecked.", "properties": {"barrier for holes": {"bar": "missed, with an error in a change of 0.63 eV, where 0.5 was allowed and predicting no change gives 1.03", "least_change_taken_as_resolved": "0.65 eV"}}, "failed": {"barrier for electrons": "an error in a change of 1.63 eV, against a bar of 0.50 and 1.60 for predicting no change"}}, "known_limit": "Against 12 measured cases on GaN and SiC, ten of this method's conduction edges were within about 0.8 eV, as often high as low. MgO's was about 3 eV too low, and that of an oxide of Al and Ti 1.5 eV too high. So a change in the barrier for electrons between insulators was no better than predicting none.", "caveats": ["By our own rule, a cell is partly crystallised if its cations' strongest Bragg peak is over half a perfect crystal's. Glassy ones have 0.15 to 0.4 of it, and some lie between.", "The hybrid's gaps of these glasses can miss those of real films by about 2 eV either way. Silica's is 9.9 eV against a measured 8.9 (Afanas'ev and Stesmans, 2000), and MgO's barriers on GaN are 2.3 eV for holes and 0.1 for electrons, against a measured 1.2 and 2.8 (Supardan and colleagues, 2019)."], "against_photoemission": "This very pair wasn't compared. In the check's HfO₂ on 4H-SiC, the insulator's conduction edge over the channel's valence edge is 0.23 eV above one group's measured value, and the barrier for holes is 0.57 eV above one group's measured value. Nitrogen moves the valence edge, and this design may miss by another amount.", "quench_ps": 13.8, "partly_crystallised": false, "strongest_bragg_peak_of_the_cations": 0.357, "barriers_ev": {"electrons": -0.136, "holes": 1.416}, "r2scan_gap_at_one_k_point_ev": 2.349, "largest_force_left_ev_angstrom": 0.033, "structure_from_learned_potential": {"lattice_angstrom": [[9.228, 5.328, 0.0], [-9.228, 5.328, 0.0], [0.0, 0.0, 43.702]], "sites_fractional": [["Si", 0.0004, 0.5023, 0.6266], ["Si", 0.1686, 0.8343, 0.6282], ["Si", 0.0043, 0.0031, 0.6292], ["Si", 0.1641, 0.3348, 0.6267], ["Si", 0.3322, 0.6691, 0.6265], ["Si", 0.3362, 0.1739, 0.6287], ["Si", 0.4975, 0.5023, 0.6257], ["Si", 0.6677, 0.8367, 0.6272], ["Si", 0.5011, 0.0017, 0.6269], ["Si", 0.6628, 0.3333, 0.6284], ["Si", 0.8341, 0.6709, 0.6276], ["Si", 0.8329, 0.1698, 0.6266], ["C", 0.1665, 0.6686, 0.6125], ["C", 0.3339, 0.0042, 0.6142], ["C", 0.168, 0.1694, 0.6135], ["C", 0.3297, 0.5016, 0.6124], ["C", 0.4999, 0.8348, 0.6126], ["C", 0.4998, 0.3356, 0.6125], ["C", 0.6675, 0.6699, 0.6126], ["C", 0.8362, 0.0029, 0.6141], ["C", 0.6664, 0.169, 0.6129], ["C", 0.8318, 0.5013, 0.6141], ["C", 0.0023, 0.8365, 0.6138], ["C", 0.9992, 0.3353, 0.6122], ["Si", 0.1666, 0.667, 0.5694], ["Si", 0.3332, 0.001, 0.5702], ["Si", 0.167, 0.167, 0.5699], ["Si", 0.3323, 0.5001, 0.5693], ["Si", 0.4999, 0.8334, 0.5694], ["Si", 0.4998, 0.3332, 0.5695], ["Si", 0.6671, 0.6674, 0.5695], ["Si", 0.8341, 0.0004, 0.57], ["Si", 0.6665, 0.1672, 0.5696], ["Si", 0.8326, 0.5, 0.57], ["Si", 0.0005, 0.8341, 0.5701], ["Si", 0.9999, 0.3336, 0.5692], ["C", 0.1667, 0.5, 0.5552], ["C", 0.3333, 0.8333, 0.5552], ["C", 0.1667, 1.0, 0.5552], ["C", 0.3333, 0.3333, 0.5552], ["C", 0.5, 0.6667, 0.5552], ["C", 0.5, 0.1667, 0.5552], ["C", 0.6667, 0.5, 0.5552], ["C", 0.8333, 0.8333, 0.5552], ["C", 0.6667, 1.0, 0.5552], ["C", 0.8333, 0.3333, 0.5552], ["C", 0.0, 0.6667, 0.5552], ["C", 0.0, 0.1667, 0.5552], ["Si", 0.1667, 0.5, 0.5118], ["Si", 0.3333, 0.8333, 0.5118], ["Si", 0.1667, 1.0, 0.5118], ["Si", 0.3333, 0.3333, 0.5118], ["Si", 0.5, 0.6667, 0.5118], ["Si", 0.5, 0.1667, 0.5118], ["Si", 0.6667, 0.5, 0.5118], ["Si", 0.8333, 0.8333, 0.5118], ["Si", 0.6667, 1.0, 0.5118], ["Si", 0.8333, 0.3333, 0.5118], ["Si", 0.0, 0.6667, 0.5118], ["Si", 0.0, 0.1667, 0.5118], ["C", 0.1667, 0.6667, 0.4974], ["C", 0.3333, 0.0, 0.4974], ["C", 0.1667, 0.1667, 0.4974], ["C", 0.3333, 0.5, 0.4974], ["C", 0.5, 0.8333, 0.4974], ["C", 0.5, 0.3333, 0.4974], ["C", 0.6667, 0.6667, 0.4974], ["C", 0.8333, 0.0, 0.4974], ["C", 0.6667, 0.1667, 0.4974], ["C", 0.8333, 0.5, 0.4974], ["C", 0.0, 0.8333, 0.4974], ["C", 0.0, 0.3333, 0.4974], ["Si", 0.1667, 0.6667, 0.4542], ["Si", 0.3333, 0.0, 0.4542], ["Si", 0.1667, 0.1667, 0.4542], ["Si", 0.3333, 0.5, 0.4542], ["Si", 0.5, 0.8333, 0.4542], ["Si", 0.5, 0.3333, 0.4542], ["Si", 0.6667, 0.6667, 0.4542], ["Si", 0.8333, 0.0, 0.4542], ["Si", 0.6667, 0.1667, 0.4542], ["Si", 0.8333, 0.5, 0.4542], ["Si", 0.0, 0.8333, 0.4542], ["Si", 0.0, 0.3333, 0.4542], ["C", 1.0, 0.5, 0.44], ["C", 0.1667, 0.8333, 0.44], ["C", 0.0, 0.0, 0.44], ["C", 0.1667, 0.3333, 0.44], ["C", 0.3333, 0.6667, 0.44], ["C", 0.3333, 0.1667, 0.44], ["C", 0.5, 0.5, 0.44], ["C", 0.6667, 0.8333, 0.44], ["C", 0.5, 1.0, 0.44], ["C", 0.6667, 0.3333, 0.44], ["C", 0.8333, 0.6667, 0.44], ["C", 0.8333, 0.1667, 0.44], ["Si", 1.0, 0.5, 0.3966], ["Si", 0.1667, 0.8333, 0.3966], ["Si", 0.0, 0.0, 0.3966], ["Si", 0.1667, 0.3333, 0.3966], ["Si", 0.3333, 0.6667, 0.3966], ["Si", 0.3333, 0.1667, 0.3966], ["Si", 0.5, 0.5, 0.3966], ["Si", 0.6667, 0.8333, 0.3966], ["Si", 0.5, 1.0, 0.3966], ["Si", 0.6667, 0.3333, 0.3966], ["Si", 0.8333, 0.6667, 0.3966], ["Si", 0.8333, 0.1667, 0.3966], ["C", 0.1667, 0.6667, 0.3822], ["C", 0.3333, 0.0, 0.3822], ["C", 0.1667, 0.1667, 0.3822], ["C", 0.3333, 0.5, 0.3822], ["C", 0.5, 0.8333, 0.3822], ["C", 0.5, 0.3333, 0.3822], ["C", 0.6667, 0.6667, 0.3822], ["C", 0.8333, 0.0, 0.3822], ["C", 0.6667, 0.1667, 0.3822], ["C", 0.8333, 0.5, 0.3822], ["C", 0.0, 0.8333, 0.3822], ["C", 0.0, 0.3333, 0.3822], ["H", 0.1667, 0.6667, 0.3577], ["H", 0.3333, 0.0, 0.3577], ["H", 0.1667, 0.1667, 0.3577], ["H", 0.3333, 0.5, 0.3577], ["H", 0.5, 0.8333, 0.3577], ["H", 0.5, 0.3333, 0.3577], ["H", 0.6667, 0.6667, 0.3577], ["H", 0.8333, 0.0, 0.3577], ["H", 0.6667, 0.1667, 0.3577], ["H", 0.8333, 0.5, 0.3577], ["H", 0.0, 0.8333, 0.3577], ["H", 0.0, 0.3333, 0.3577], ["Si", 0.0065, 0.5024, 0.0003], ["Si", 0.1736, 0.8357, 0.9992], ["Si", 0.9988, 0.0005, 0.9984], ["Si", 0.1685, 0.3343, 0.9989], ["Si", 0.3351, 0.6656, 0.9995], ["Si", 0.3385, 0.1692, 0.9993], ["Si", 0.4992, 0.4989, 0.0016], ["Si", 0.6671, 0.8381, 0.0013], ["Si", 0.5025, 0.0071, 0.0008], ["Si", 0.6749, 0.3409, 0.9994], ["Si", 0.8338, 0.6715, 0.9992], ["Si", 0.8336, 0.1671, 0.0001], ["C", 0.1712, 0.6687, 0.0144], ["C", 0.3349, 0.0031, 0.0147], ["C", 0.1687, 0.1671, 0.0127], ["C", 0.3329, 0.5, 0.0146], ["C", 0.4993, 0.8357, 0.014], ["C", 0.5046, 0.3351, 0.0144], ["C", 0.6667, 0.6691, 0.0143], ["C", 0.8349, 0.0015, 0.0149], ["C", 0.6708, 0.1722, 0.0148], ["C", 0.839, 0.5065, 0.0136], ["C", 0.0035, 0.8357, 0.0126], ["C", 0.0018, 0.3332, 0.0142], ["Si", 0.1677, 0.6671, 0.0575], ["Si", 0.3334, 0.0006, 0.0576], ["Si", 0.1668, 0.1665, 0.0569], ["Si", 0.3326, 0.4998, 0.0577], ["Si", 0.4995, 0.8336, 0.0576], ["Si", 0.5008, 0.3331, 0.0576], ["Si", 0.6668, 0.6671, 0.0577], ["Si", 0.8339, 0.0005, 0.0578], ["Si", 0.6675, 0.1679, 0.0577], ["Si", 0.8342, 0.5012, 0.0573], ["Si", 0.0007, 0.8338, 0.0569], ["Si", 0.0004, 0.3331, 0.0574], ["C", 0.1667, 0.5, 0.0719], ["C", 0.3333, 0.8333, 0.0719], ["C", 0.1667, 1.0, 0.0719], ["C", 0.3333, 0.3333, 0.0719], ["C", 0.5, 0.6667, 0.0719], ["C", 0.5, 0.1667, 0.0719], ["C", 0.6667, 0.5, 0.0719], ["C", 0.8333, 0.8333, 0.0719], ["C", 0.6667, 1.0, 0.0719], ["C", 0.8333, 0.3333, 0.0719], ["C", 0.0, 0.6667, 0.0719], ["C", 0.0, 0.1667, 0.0719], ["Si", 0.1667, 0.5, 0.1152], ["Si", 0.3333, 0.8333, 0.1152], ["Si", 0.1667, 1.0, 0.1152], ["Si", 0.3333, 0.3333, 0.1152], ["Si", 0.5, 0.6667, 0.1152], ["Si", 0.5, 0.1667, 0.1152], ["Si", 0.6667, 0.5, 0.1152], ["Si", 0.8333, 0.8333, 0.1152], ["Si", 0.6667, 1.0, 0.1152], ["Si", 0.8333, 0.3333, 0.1152], ["Si", 0.0, 0.6667, 0.1152], ["Si", 0.0, 0.1667, 0.1152], ["C", 0.1667, 0.6667, 0.1297], ["C", 0.3333, 0.0, 0.1297], ["C", 0.1667, 0.1667, 0.1297], ["C", 0.3333, 0.5, 0.1297], ["C", 0.5, 0.8333, 0.1297], ["C", 0.5, 0.3333, 0.1297], ["C", 0.6667, 0.6667, 0.1297], ["C", 0.8333, 0.0, 0.1297], ["C", 0.6667, 0.1667, 0.1297], ["C", 0.8333, 0.5, 0.1297], ["C", 0.0, 0.8333, 0.1297], ["C", 0.0, 0.3333, 0.1297], ["Si", 0.1667, 0.6667, 0.1729], ["Si", 0.3333, 0.0, 0.1729], ["Si", 0.1667, 0.1667, 0.1729], ["Si", 0.3333, 0.5, 0.1729], ["Si", 0.5, 0.8333, 0.1729], ["Si", 0.5, 0.3333, 0.1729], ["Si", 0.6667, 0.6667, 0.1729], ["Si", 0.8333, 0.0, 0.1729], ["Si", 0.6667, 0.1667, 0.1729], ["Si", 0.8333, 0.5, 0.1729], ["Si", 0.0, 0.8333, 0.1729], ["Si", 0.0, 0.3333, 0.1729], ["C", 1.0, 0.5, 0.1871], ["C", 0.1667, 0.8333, 0.1871], ["C", 0.0, 0.0, 0.1871], ["C", 0.1667, 0.3333, 0.1871], ["C", 0.3333, 0.6667, 0.1871], ["C", 0.3333, 0.1667, 0.1871], ["C", 0.5, 0.5, 0.1871], ["C", 0.6667, 0.8333, 0.1871], ["C", 0.5, 1.0, 0.1871], ["C", 0.6667, 0.3333, 0.1871], ["C", 0.8333, 0.6667, 0.1871], ["C", 0.8333, 0.1667, 0.1871], ["Si", 1.0, 0.5, 0.2305], ["Si", 0.1667, 0.8333, 0.2305], ["Si", 0.0, 0.0, 0.2305], ["Si", 0.1667, 0.3333, 0.2305], ["Si", 0.3333, 0.6667, 0.2305], ["Si", 0.3333, 0.1667, 0.2305], ["Si", 0.5, 0.5, 0.2305], ["Si", 0.6667, 0.8333, 0.2305], ["Si", 0.5, 1.0, 0.2305], ["Si", 0.6667, 0.3333, 0.2305], ["Si", 0.8333, 0.6667, 0.2305], ["Si", 0.8333, 0.1667, 0.2305], ["C", 0.1667, 0.6667, 0.2449], ["C", 0.3333, 0.0, 0.2449], ["C", 0.1667, 0.1667, 0.2449], ["C", 0.3333, 0.5, 0.2449], ["C", 0.5, 0.8333, 0.2449], ["C", 0.5, 0.3333, 0.2449], ["C", 0.6667, 0.6667, 0.2449], ["C", 0.8333, 0.0, 0.2449], ["C", 0.6667, 0.1667, 0.2449], ["C", 0.8333, 0.5, 0.2449], ["C", 0.0, 0.8333, 0.2449], ["C", 0.0, 0.3333, 0.2449], ["H", 0.1667, 0.6667, 0.2694], ["H", 0.3333, 0.0, 0.2694], ["H", 0.1667, 0.1667, 0.2694], ["H", 0.3333, 0.5, 0.2694], ["H", 0.5, 0.8333, 0.2694], ["H", 0.5, 0.3333, 0.2694], ["H", 0.6667, 0.6667, 0.2694], ["H", 0.8333, 0.0, 0.2694], ["H", 0.6667, 0.1667, 0.2694], ["H", 0.8333, 0.5, 0.2694], ["H", 0.0, 0.8333, 0.2694], ["H", 0.0, 0.3333, 0.2694], ["O", 0.8352, 0.0211, 0.7891], ["Ta", 0.9853, 0.3336, 0.6907], ["Hf", 0.1856, 0.8794, 0.7587], ["Hf", 0.57, 0.0774, 0.7049], ["O", 0.7112, 0.3135, 0.8296], ["Hf", 0.9401, 0.0024, 0.8695], ["O", 0.3632, 0.176, 0.9617], ["O", 0.7988, 0.9776, 0.9137], ["O", 0.5402, 0.2347, 0.7268], ["O", 0.5508, 0.9974, 0.7937], ["O", 0.929, 0.6306, 0.8331], ["O", 0.1165, 0.5079, 0.7162], ["N", 0.0409, 0.2276, 0.72], ["O", 0.839, 0.1865, 0.6644], ["Ta", 0.448, 0.3578, 0.8665], ["O", 0.9395, 0.2976, 0.9078], ["O", 0.6616, 0.837, 0.6648], ["N", 0.3919, 0.6659, 0.7284], ["O", 0.7701, 0.4903, 0.7172], ["Hf", 0.1799, 0.054, 0.8189], ["O", 0.1396, 0.5108, 0.8385], ["O", 0.8161, 0.684, 0.9617], ["N", 0.6117, 0.5075, 0.8442], ["O", 0.4744, 0.7592, 0.8414], ["Hf", 0.877, 0.4261, 0.9279], ["O", 0.3451, 0.5116, 0.7868], ["Hf", 0.2248, 0.7252, 0.6989], ["Hf", 0.2383, 0.4465, 0.7437], ["O", 0.8896, 0.8031, 0.8967], ["O", 0.0625, 0.9144, 0.8532], ["O", 0.4485, 0.8446, 0.913], ["N", 0.5159, 0.0289, 0.962], ["Hf", 0.8579, 0.7032, 0.7092], ["O", 0.8307, 0.16, 0.9625], ["O", 0.0194, 0.5024, 0.9633], ["O", 0.1434, 0.3228, 0.6651], ["Ta", 0.5117, 0.1445, 0.814], ["Ta", 0.2852, 0.6479, 0.8632], ["O", 0.7439, 0.8235, 0.8306], ["N", 0.6527, 0.1524, 0.9105], ["O", 0.3402, 0.1938, 0.667], ["Ta", 0.4577, 0.8287, 0.7559], ["O", 0.3506, 0.4595, 0.8447], ["Hf", 0.2322, 0.7299, 0.9288], ["Hf", 0.5249, 0.6183, 0.8162], ["O", 0.1666, 0.33, 0.961], ["N", 0.3359, 0.0484, 0.7876], ["Hf", 0.5152, 0.6746, 0.6891], ["O", 0.2763, 0.7642, 0.7753], ["Hf", 0.0045, 0.1793, 0.9344], ["O", 0.858, 0.5158, 0.7763], ["O", 0.8377, 0.4535, 0.8833], ["O", 0.1775, 0.8207, 0.6653], ["Ta", 0.5296, 0.2076, 0.9374], ["Ta", 0.6627, 0.9547, 0.8247], ["Hf", 0.7597, 0.2347, 0.8699], ["O", 0.6664, 0.85, 0.9633], ["Ta", 0.7726, 0.7883, 0.9314], ["N", 0.3762, 0.9166, 0.7241], ["Hf", 0.5473, 0.4042, 0.695], ["N", 0.4869, 0.5043, 0.6641], ["O", 0.0791, 0.1275, 0.899], ["O", 0.5632, 0.0571, 0.8478], ["O", 0.6346, 0.6141, 0.7138], ["O", 0.5724, 0.3228, 0.7825], ["O", 0.0603, 0.7417, 0.7236], ["O", 0.2621, 0.5699, 0.9043], ["N", 0.3507, 0.3529, 0.7232], ["O", 0.8489, 0.8485, 0.7395], ["O", 0.8409, 0.6829, 0.665], ["Hf", 0.172, 0.1628, 0.6958], ["O", 0.9797, 0.9997, 0.9609], ["O", 0.4808, 0.4885, 0.9645], ["O", 0.8101, 0.2685, 0.7192], ["N", 0.0278, 0.884, 0.7886], ["O", 0.6434, 0.3234, 0.6659], ["O", 0.0104, 0.4973, 0.6643], ["O", 0.2072, 0.0567, 0.7315], ["O", 0.3501, 0.3845, 0.9029], ["O", 0.7008, 0.6269, 0.7898], ["O", 0.7659, 0.2325, 0.7753], ["O", 0.1973, 0.8343, 0.9624], ["O", 0.525, 0.298, 0.8997], ["Hf", 0.3667, 0.222, 0.7569], ["Ta", 0.7567, 0.5061, 0.8162], ["N", 0.6892, 0.3542, 0.9593], ["O", 0.0854, 0.1643, 0.8365], ["O", 0.5095, 0.0012, 0.6642], ["N", 0.59, 0.6647, 0.9145], ["Ta", 0.6174, 0.9814, 0.932], ["Hf", 0.9952, 0.7075, 0.8752], ["Hf", 0.1678, 0.3584, 0.8142], ["O", 0.3358, 0.6742, 0.665], ["O", 0.2373, 0.2348, 0.7879], ["O", 0.0181, 0.6432, 0.9183], ["N", 0.3872, 0.1862, 0.8418], ["Hf", 0.8733, 0.1552, 0.753], ["O", 0.3347, 0.6525, 0.961], ["O", 0.5838, 0.7867, 0.7839], ["O", 0.0247, 0.0137, 0.6668], ["Ta", 0.8349, 0.838, 0.7823], ["Ta", 0.7366, 0.362, 0.7518], ["Ta", 0.4055, 0.5361, 0.9299], ["N", 0.8144, 0.0907, 0.8511], ["N", 0.2113, 0.7624, 0.8763], ["O", 0.057, 0.338, 0.775], ["O", 0.6541, 0.989, 0.7337]]}, "structure_after_r2scan": {"lattice_angstrom": [[9.228, 5.328, 0.0], [-9.228, 5.328, 0.0], [0.0, 0.0, 43.702]], "sites_fractional": [["Si", 0.0001, 0.4989, 0.627], ["Si", 0.1665, 0.8301, 0.6282], ["Si", 0.0022, 0.9989, 0.6286], ["Si", 0.1621, 0.3305, 0.6268], ["Si", 0.3314, 0.666, 0.6264], ["Si", 0.3346, 0.1703, 0.6284], ["Si", 0.4958, 0.4985, 0.6257], ["Si", 0.6659, 0.8328, 0.6273], ["Si", 0.4999, 0.9988, 0.6267], ["Si", 0.6614, 0.3306, 0.6277], ["Si", 0.8326, 0.6671, 0.6277], ["Si", 0.8309, 0.1663, 0.6259], ["C", 0.1656, 0.6654, 0.6125], ["C", 0.3323, 0.0007, 0.6143], ["C", 0.1667, 0.1663, 0.6134], ["C", 0.3283, 0.4983, 0.6125], ["C", 0.499, 0.8322, 0.6126], ["C", 0.4983, 0.3327, 0.6122], ["C", 0.6664, 0.6667, 0.6127], ["C", 0.8343, 0.9994, 0.6139], ["C", 0.6648, 0.1661, 0.6126], ["C", 0.8318, 0.4986, 0.6142], ["C", 0.0006, 0.8326, 0.6137], ["C", 0.9982, 0.3324, 0.6121], ["Si", 0.1664, 0.6663, 0.5695], ["Si", 0.3329, 0.0004, 0.5702], ["Si", 0.1669, 0.1665, 0.5699], ["Si", 0.3318, 0.4994, 0.5694], ["Si", 0.4998, 0.8329, 0.5695], ["Si", 0.4995, 0.3328, 0.5694], ["Si", 0.6669, 0.6668, 0.5696], ["Si", 0.8337, 0.9996, 0.57], ["Si", 0.6662, 0.1667, 0.5695], ["Si", 0.8329, 0.4996, 0.5701], ["Si", 0.0002, 0.8333, 0.5701], ["Si", 0.9999, 0.3334, 0.5692], ["C", 0.1667, 0.5, 0.5552], ["C", 0.3333, 0.8333, 0.5552], ["C", 0.1667, 1.0, 0.5552], ["C", 0.3333, 0.3333, 0.5552], ["C", 0.5, 0.6667, 0.5552], ["C", 0.5, 0.1667, 0.5552], ["C", 0.6667, 0.5, 0.5552], ["C", 0.8333, 0.8333, 0.5552], ["C", 0.6667, 1.0, 0.5552], ["C", 0.8333, 0.3333, 0.5552], ["C", 0.0, 0.6667, 0.5552], ["C", 0.0, 0.1667, 0.5552], ["Si", 0.1667, 0.5, 0.5118], ["Si", 0.3333, 0.8333, 0.5118], ["Si", 0.1667, 1.0, 0.5118], ["Si", 0.3333, 0.3333, 0.5118], ["Si", 0.5, 0.6667, 0.5118], ["Si", 0.5, 0.1667, 0.5118], ["Si", 0.6667, 0.5, 0.5118], ["Si", 0.8333, 0.8333, 0.5118], ["Si", 0.6667, 1.0, 0.5118], ["Si", 0.8333, 0.3333, 0.5118], ["Si", 0.0, 0.6667, 0.5118], ["Si", 0.0, 0.1667, 0.5118], ["C", 0.1667, 0.6667, 0.4974], ["C", 0.3333, 0.0, 0.4974], ["C", 0.1667, 0.1667, 0.4974], ["C", 0.3333, 0.5, 0.4974], ["C", 0.5, 0.8333, 0.4974], ["C", 0.5, 0.3333, 0.4974], ["C", 0.6667, 0.6667, 0.4974], ["C", 0.8333, 0.0, 0.4974], ["C", 0.6667, 0.1667, 0.4974], ["C", 0.8333, 0.5, 0.4974], ["C", 0.0, 0.8333, 0.4974], ["C", 0.0, 0.3333, 0.4974], ["Si", 0.1667, 0.6667, 0.4542], ["Si", 0.3333, 0.0, 0.4542], ["Si", 0.1667, 0.1667, 0.4542], ["Si", 0.3333, 0.5, 0.4542], ["Si", 0.5, 0.8333, 0.4542], ["Si", 0.5, 0.3333, 0.4542], ["Si", 0.6667, 0.6667, 0.4542], ["Si", 0.8333, 0.0, 0.4542], ["Si", 0.6667, 0.1667, 0.4542], ["Si", 0.8333, 0.5, 0.4542], ["Si", 0.0, 0.8333, 0.4542], ["Si", 0.0, 0.3333, 0.4542], ["C", 1.0, 0.5, 0.44], ["C", 0.1667, 0.8333, 0.44], ["C", 0.0, 0.0, 0.44], ["C", 0.1667, 0.3333, 0.44], ["C", 0.3333, 0.6667, 0.44], ["C", 0.3333, 0.1667, 0.44], ["C", 0.5, 0.5, 0.44], ["C", 0.6667, 0.8333, 0.44], ["C", 0.5, 1.0, 0.44], ["C", 0.6667, 0.3333, 0.44], ["C", 0.8333, 0.6667, 0.44], ["C", 0.8333, 0.1667, 0.44], ["Si", 1.0, 0.5, 0.3966], ["Si", 0.1667, 0.8333, 0.3966], ["Si", 0.0, 0.0, 0.3966], ["Si", 0.1667, 0.3333, 0.3966], ["Si", 0.3333, 0.6667, 0.3966], ["Si", 0.3333, 0.1667, 0.3966], ["Si", 0.5, 0.5, 0.3966], ["Si", 0.6667, 0.8333, 0.3966], ["Si", 0.5, 1.0, 0.3966], ["Si", 0.6667, 0.3333, 0.3966], ["Si", 0.8333, 0.6667, 0.3966], ["Si", 0.8333, 0.1667, 0.3966], ["C", 0.1667, 0.6667, 0.3822], ["C", 0.3333, 0.0, 0.3822], ["C", 0.1667, 0.1667, 0.3822], ["C", 0.3333, 0.5, 0.3822], ["C", 0.5, 0.8333, 0.3822], ["C", 0.5, 0.3333, 0.3822], ["C", 0.6667, 0.6667, 0.3822], ["C", 0.8333, 0.0, 0.3822], ["C", 0.6667, 0.1667, 0.3822], ["C", 0.8333, 0.5, 0.3822], ["C", 0.0, 0.8333, 0.3822], ["C", 0.0, 0.3333, 0.3822], ["H", 0.1667, 0.6667, 0.3577], ["H", 0.3333, 0.0, 0.3577], ["H", 0.1667, 0.1667, 0.3577], ["H", 0.3333, 0.5, 0.3577], ["H", 0.5, 0.8333, 0.3577], ["H", 0.5, 0.3333, 0.3577], ["H", 0.6667, 0.6667, 0.3577], ["H", 0.8333, 0.0, 0.3577], ["H", 0.6667, 0.1667, 0.3577], ["H", 0.8333, 0.5, 0.3577], ["H", 0.0, 0.8333, 0.3577], ["H", 0.0, 0.3333, 0.3577], ["Si", 0.0058, 0.5007, 0.9997], ["Si", 0.171, 0.833, 0.999], ["Si", 0.9973, 0.9986, 0.9987], ["Si", 0.1673, 0.3319, 0.9988], ["Si", 0.3332, 0.6627, 0.9998], ["Si", 0.3363, 0.1662, 0.9998], ["Si", 0.4972, 0.4961, 0.0019], ["Si", 0.6651, 0.8359, 0.0014], ["Si", 0.5008, 0.0035, 0.001], ["Si", 0.6716, 0.3372, 0.9995], ["Si", 0.8309, 0.6691, 0.9991], ["Si", 0.8336, 0.1671, 0.9998], ["C", 0.1692, 0.6666, 0.0142], ["C", 0.3329, 0.0, 0.0147], ["C", 0.1674, 0.1654, 0.0128], ["C", 0.3314, 0.4976, 0.0148], ["C", 0.4977, 0.833, 0.0142], ["C", 0.5027, 0.3327, 0.0147], ["C", 0.6647, 0.667, 0.0144], ["C", 0.8332, 0.0004, 0.0147], ["C", 0.6693, 0.1697, 0.0146], ["C", 0.8376, 0.5042, 0.0129], ["C", 0.0014, 0.8334, 0.0125], ["C", 0.0015, 0.3326, 0.014], ["Si", 0.1672, 0.6666, 0.0574], ["Si", 0.333, 0.9999, 0.0576], ["Si", 0.1667, 0.1663, 0.0569], ["Si", 0.3321, 0.4992, 0.0578], ["Si", 0.4991, 0.8331, 0.0576], ["Si", 0.5006, 0.3327, 0.0577], ["Si", 0.6664, 0.6668, 0.0577], ["Si", 0.8335, 0.0003, 0.0576], ["Si", 0.6674, 0.1675, 0.0576], ["Si", 0.8341, 0.5008, 0.057], ["Si", 0.0004, 0.8333, 0.0568], ["Si", 0.0004, 0.333, 0.0573], ["C", 0.1667, 0.5, 0.0719], ["C", 0.3333, 0.8333, 0.0719], ["C", 0.1667, 1.0, 0.0719], ["C", 0.3333, 0.3333, 0.0719], ["C", 0.5, 0.6667, 0.0719], ["C", 0.5, 0.1667, 0.0719], ["C", 0.6667, 0.5, 0.0719], ["C", 0.8333, 0.8333, 0.0719], ["C", 0.6667, 1.0, 0.0719], ["C", 0.8333, 0.3333, 0.0719], ["C", 0.0, 0.6667, 0.0719], ["C", 0.0, 0.1667, 0.0719], ["Si", 0.1667, 0.5, 0.1152], ["Si", 0.3333, 0.8333, 0.1152], ["Si", 0.1667, 1.0, 0.1152], ["Si", 0.3333, 0.3333, 0.1152], ["Si", 0.5, 0.6667, 0.1152], ["Si", 0.5, 0.1667, 0.1152], ["Si", 0.6667, 0.5, 0.1152], ["Si", 0.8333, 0.8333, 0.1152], ["Si", 0.6667, 1.0, 0.1152], ["Si", 0.8333, 0.3333, 0.1152], ["Si", 0.0, 0.6667, 0.1152], ["Si", 0.0, 0.1667, 0.1152], ["C", 0.1667, 0.6667, 0.1297], ["C", 0.3333, 0.0, 0.1297], ["C", 0.1667, 0.1667, 0.1297], ["C", 0.3333, 0.5, 0.1297], ["C", 0.5, 0.8333, 0.1297], ["C", 0.5, 0.3333, 0.1297], ["C", 0.6667, 0.6667, 0.1297], ["C", 0.8333, 0.0, 0.1297], ["C", 0.6667, 0.1667, 0.1297], ["C", 0.8333, 0.5, 0.1297], ["C", 0.0, 0.8333, 0.1297], ["C", 0.0, 0.3333, 0.1297], ["Si", 0.1667, 0.6667, 0.1729], ["Si", 0.3333, 0.0, 0.1729], ["Si", 0.1667, 0.1667, 0.1729], ["Si", 0.3333, 0.5, 0.1729], ["Si", 0.5, 0.8333, 0.1729], ["Si", 0.5, 0.3333, 0.1729], ["Si", 0.6667, 0.6667, 0.1729], ["Si", 0.8333, 0.0, 0.1729], ["Si", 0.6667, 0.1667, 0.1729], ["Si", 0.8333, 0.5, 0.1729], ["Si", 0.0, 0.8333, 0.1729], ["Si", 0.0, 0.3333, 0.1729], ["C", 1.0, 0.5, 0.1871], ["C", 0.1667, 0.8333, 0.1871], ["C", 0.0, 0.0, 0.1871], ["C", 0.1667, 0.3333, 0.1871], ["C", 0.3333, 0.6667, 0.1871], ["C", 0.3333, 0.1667, 0.1871], ["C", 0.5, 0.5, 0.1871], ["C", 0.6667, 0.8333, 0.1871], ["C", 0.5, 1.0, 0.1871], ["C", 0.6667, 0.3333, 0.1871], ["C", 0.8333, 0.6667, 0.1871], ["C", 0.8333, 0.1667, 0.1871], ["Si", 1.0, 0.5, 0.2305], ["Si", 0.1667, 0.8333, 0.2305], ["Si", 0.0, 0.0, 0.2305], ["Si", 0.1667, 0.3333, 0.2305], ["Si", 0.3333, 0.6667, 0.2305], ["Si", 0.3333, 0.1667, 0.2305], ["Si", 0.5, 0.5, 0.2305], ["Si", 0.6667, 0.8333, 0.2305], ["Si", 0.5, 1.0, 0.2305], ["Si", 0.6667, 0.3333, 0.2305], ["Si", 0.8333, 0.6667, 0.2305], ["Si", 0.8333, 0.1667, 0.2305], ["C", 0.1667, 0.6667, 0.2449], ["C", 0.3333, 0.0, 0.2449], ["C", 0.1667, 0.1667, 0.2449], ["C", 0.3333, 0.5, 0.2449], ["C", 0.5, 0.8333, 0.2449], ["C", 0.5, 0.3333, 0.2449], ["C", 0.6667, 0.6667, 0.2449], ["C", 0.8333, 0.0, 0.2449], ["C", 0.6667, 0.1667, 0.2449], ["C", 0.8333, 0.5, 0.2449], ["C", 0.0, 0.8333, 0.2449], ["C", 0.0, 0.3333, 0.2449], ["H", 0.1667, 0.6667, 0.2694], ["H", 0.3333, 0.0, 0.2694], ["H", 0.1667, 0.1667, 0.2694], ["H", 0.3333, 0.5, 0.2694], ["H", 0.5, 0.8333, 0.2694], ["H", 0.5, 0.3333, 0.2694], ["H", 0.6667, 0.6667, 0.2694], ["H", 0.8333, 0.0, 0.2694], ["H", 0.6667, 0.1667, 0.2694], ["H", 0.8333, 0.5, 0.2694], ["H", 0.0, 0.8333, 0.2694], ["H", 0.0, 0.3333, 0.2694], ["O", 0.8185, 0.9963, 0.7889], ["Ta", 0.9795, 0.3185, 0.6908], ["Hf", 0.17, 0.8546, 0.7588], ["Hf", 0.5517, 0.0508, 0.706], ["O", 0.6999, 0.29, 0.8294], ["Hf", 0.9246, 0.9791, 0.8693], ["O", 0.3583, 0.1685, 0.9622], ["O", 0.7856, 0.9611, 0.9139], ["O", 0.5281, 0.2127, 0.7268], ["O", 0.5387, 0.9777, 0.7941], ["O", 0.91, 0.6041, 0.8331], ["O", 0.1055, 0.4887, 0.7172], ["N", 0.0307, 0.2076, 0.7193], ["O", 0.8356, 0.18, 0.6635], ["Ta", 0.4315, 0.3337, 0.8667], ["O", 0.9344, 0.2805, 0.906], ["O", 0.6569, 0.8276, 0.6649], ["N", 0.3804, 0.6414, 0.7286], ["O", 0.7577, 0.4698, 0.7168], ["Hf", 0.1646, 0.0292, 0.8193], ["O", 0.1203, 0.482, 0.8389], ["O", 0.8074, 0.6775, 0.9616], ["N", 0.5933, 0.4795, 0.8436], ["O", 0.4572, 0.7341, 0.8424], ["Hf", 0.8669, 0.4018, 0.9284], ["O", 0.3294, 0.4885, 0.7874], ["Hf", 0.2064, 0.7022, 0.6975], ["Hf", 0.2272, 0.4245, 0.7441], ["O", 0.8644, 0.777, 0.8958], ["O", 0.0463, 0.8888, 0.8533], ["O", 0.4241, 0.8338, 0.9132], ["N", 0.511, 0.0198, 0.9621], ["Hf", 0.8449, 0.6828, 0.7094], ["O", 0.8378, 0.1695, 0.9621], ["O", 0.0224, 0.5001, 0.9622], ["O", 0.1394, 0.3142, 0.6652], ["Ta", 0.4964, 0.1219, 0.8147], ["Ta", 0.2647, 0.6203, 0.8639], ["O", 0.7279, 0.8001, 0.8306], ["N", 0.6462, 0.1388, 0.9112], ["O", 0.3379, 0.1885, 0.6668], ["Ta", 0.4416, 0.8017, 0.7558], ["O", 0.3337, 0.4345, 0.8456], ["Hf", 0.2082, 0.7056, 0.9301], ["Hf", 0.508, 0.5939, 0.817], ["O", 0.1673, 0.3267, 0.9603], ["N", 0.322, 0.0236, 0.7878], ["Hf", 0.5112, 0.6652, 0.6893], ["O", 0.2607, 0.7391, 0.7751], ["Hf", 0.0015, 0.1676, 0.934], ["O", 0.8417, 0.493, 0.7759], ["O", 0.8262, 0.4319, 0.8838], ["O", 0.1718, 0.8123, 0.6652], ["Ta", 0.5211, 0.1944, 0.9379], ["Ta", 0.6429, 0.929, 0.8253], ["Hf", 0.7488, 0.2139, 0.8701], ["O", 0.6601, 0.8451, 0.9633], ["Ta", 0.7545, 0.7714, 0.9308], ["N", 0.3598, 0.8914, 0.7238], ["Hf", 0.5349, 0.3866, 0.6941], ["N", 0.4825, 0.4966, 0.6641], ["O", 0.0655, 0.1032, 0.8988], ["O", 0.548, 0.0345, 0.8485], ["O", 0.6232, 0.5953, 0.7137], ["O", 0.5598, 0.298, 0.7826], ["O", 0.046, 0.7191, 0.7232], ["O", 0.245, 0.549, 0.9058], ["N", 0.3392, 0.3306, 0.7238], ["O", 0.8346, 0.8259, 0.7401], ["O", 0.8362, 0.674, 0.6652], ["Hf", 0.1649, 0.1458, 0.6961], ["O", 0.9799, 0.9989, 0.9614], ["O", 0.4762, 0.4791, 0.965], ["O", 0.8018, 0.2493, 0.719], ["N", 0.0143, 0.8624, 0.7886], ["O", 0.6395, 0.3207, 0.6648], ["O", 0.0142, 0.4939, 0.6649], ["O", 0.1943, 0.0342, 0.7314], ["O", 0.3378, 0.3639, 0.9041], ["O", 0.6834, 0.6037, 0.7901], ["O", 0.7552, 0.2107, 0.7746], ["O", 0.1895, 0.8271, 0.962], ["O", 0.5164, 0.2795, 0.899], ["Hf", 0.3535, 0.1977, 0.7574], ["Ta", 0.74, 0.4802, 0.8155], ["N", 0.6805, 0.3426, 0.9592], ["O", 0.0679, 0.1379, 0.8362], ["O", 0.5073, 0.9964, 0.664], ["N", 0.5684, 0.6513, 0.9152], ["Ta", 0.5985, 0.9604, 0.9312], ["Hf", 0.9734, 0.681, 0.8754], ["Hf", 0.1522, 0.3333, 0.8145], ["O", 0.3344, 0.6677, 0.6649], ["O", 0.2269, 0.2129, 0.7885], ["O", 0.9956, 0.6231, 0.9188], ["N", 0.3706, 0.161, 0.8422], ["Hf", 0.862, 0.1324, 0.7528], ["O", 0.3287, 0.6442, 0.9615], ["O", 0.5659, 0.7632, 0.785], ["O", 0.0208, 0.005, 0.6661], ["Ta", 0.8195, 0.8147, 0.783], ["Ta", 0.7237, 0.3385, 0.7509], ["Ta", 0.3858, 0.5134, 0.9312], ["N", 0.7978, 0.0654, 0.8512], ["N", 0.1888, 0.7337, 0.8761], ["O", 0.0424, 0.3099, 0.7751], ["O", 0.6384, 0.9615, 0.7336]]}, "definitions": "The barrier for holes is the channel's valence edge less the insulator's, and that for electrons is the insulator's conduction edge less the channel's. By our own rule, the glass's valence edge passes over one filled level for every 20 anions, which in oxides usually puts it 0.2 to 0.7 eV under the highest, and with nitrogen can put it further. Its conduction edge passes over up to as many empty levels that are spread over fewer than ten atoms.", "run_times": ["r²SCAN and HSE06 on the channel's crystal (8 atoms): 8 s on 16 vCPUs (Intel Xeon).", "melt, quench and vibrations of the glass with PET-MAD, 6 runs (105 atoms): 823 to 2,530 s each on 4 vCPUs (AMD EPYC, Intel Xeon).", "r²SCAN relaxation of the glass in the DFT code, 6 runs (105 atoms): 211 to 1,931 s each on 16 vCPUs (AMD EPYC, Intel Xeon).", "levels of the glass in the DFT code, once with HSE06 and twice with dielectric-dependent PBE0, 6 runs (105 atoms): 334 to 1,585 s each on 16 vCPUs (AMD EPYC, Intel Xeon).", "melt and quench of the insulator on the channel with PET-MAD, 10 runs (275 atoms): 634 to 3,030 s each on 16 vCPUs (AMD EPYC, Intel Xeon).", "r²SCAN relaxation of the stack in the DFT code, 10 runs (371 atoms): 247 to 901 s each on 16 vCPUs (AMD EPYC, Intel Xeon)."]}